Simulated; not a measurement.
{"kind": "the pinning of a ferroelectric domain wall by a point defect", "material": "HfO₂", "phase": "the polar orthorhombic phase (Pca2₁), with its long axis a, its polar and spacer layers of oxygen stacked along b, and its polar axis c. Its non-polar parent is taken as the cubic fluorite", "condition": "on its own relaxed lattice", "wall": "180° wall on (100), with the tetragonal pattern reversed and the polar layers in register", "domains": "B is A under the operation (a,b,−c) about a cation's site of the cubic fluorite. The tetragonal pattern is the oxygen columns' alternating shift along a.", "route": "As the wall moves, the threefold oxygens pass through the cations' plane, into the next tetrahedron along c.", "defect": "Al in place of Hf paired with a vacancy of O, with a charge of +1", "site": "at (0, 0, 0) and (0.25, −0.25, 0.25) of the non-polar parent's cell. The oxygen's site has 3 cation neighbours in A and 3 in B", "method": "Plane-wave PAW DFT at 0 K, with no applied field and no zero-point energy, in our DFT code, whose builds are named with the runs below. The main method is r²SCAN+rVV10, on whose forces the structures were relaxed. The periodic cell has 192 sites and two walls, and is 42 Å long. Its vectors are held at the clean cell's, midway through a step. The defect repeats every 7.1 Å along the wall, one to 51 Å², and every energy is for that area. A uniform background balances its charge, with no correction. Its images make a charged sheet, whose field can attract a wall that is more polarisable than a domain. One wall was put at 6 places, 2.6 Å apart. At each, the defect began on its own site, wherever the switching had carried that, and its diffusion wasn't searched. Deep in a domain the defect lies 11.1 Å or more from either wall. Each time DFT relaxed it, the learned potential PET-MAD then relaxed 11 shaken copies, and DFT tried the lowest other forms that it found, and those from the wall's other places, if any. PET-MAD also relaxed up to 26 starts each time with one nearby oxygen moved by about 1 Å. DFT tried up to three low forms from those, and any like forms from the other places, short of a hop, which lowered none of the structures. Switching carries one part of the defect along, and a wall that leaves it behind wasn't calculated. A wall's stated distance leaves out any slide or lean of under a fifth of a step. At its lowest place, the host's moves and any empty site count from a clean cell whose wall lies only about there, which can shift them by 0.1 Å or more. A climbing elastic band joins each place to the next. It began on the clean wall's path, and on another too where PET-MAD found a lower one from other orders of the moving rows. The values in r²SCAN, PBEsol, LDA and HSE06 are single points on the main method's structures, stretched to each one's own lattice, which tend to agree better than separate relaxations would. Our DFT code's energies are on a shifted 2×2×1 k-mesh, at a cutoff of 540 eV (510 in HSE06). Its search for lower electronic states was on for each of those points, which were closed shells, without spin.", "numerical_checks": "For 55 cases in AlN, GaN and ZnO, a cell of 1.5 or 2 times the area, with longer columns, changed 54 bindings by 0.012 eV on average (7% of their mean size, and 0.15 eV at most, though some under 0.04 eV rose by half or more), and one by 0.22 eV, or 46% (GaN's N vacancy with a charge of +3, which took another form in the wider cell). But the barrier through the defect, less the clean wall's, fell in 46 of the 47 that have one, on average by about 100% of its mean size, and in nine enough to change its sign. For three defects in PbTiO₃, at 2.25 times the area, those two changes were 27% and 87%. For six at HfO₂'s Pbca wall, at twice the area, they were 7% and 104%, and for a charged vacancy the second changed sign. At another of HfO₂'s (010) walls three bindings fell by 8 to 38%, most for a charged vacancy that had held the wall partway through a step. So barriers, and such bindings, hold only for the cell that is named. Other walls of fluorites, and the niobates, hadn't been compared so. In 16 cases VASP's bindings on the same structures differed by 4% on average. Three times as many shaken copies changed none of 15 defects in AlN, HfO₂ and PbTiO₃ by over 1 meV, but shakes can miss a lower form altogether. Only fluorites can have had such starts, and the method says if they did. ", "series": ["The 180° wall on (100), with the tetragonal pattern reversed and the polar layers in register, moving so that the threefold oxygens pass through the cations' plane, into the next tetrahedron along c, in HfO₂, on its own relaxed lattice, with a defect at (0, 0, 0) and (0.25, −0.25, 0.25) of the non-polar parent's cell, in a supercell of 192 sites, changing the defect", "The 180° wall on (100), with the tetragonal pattern reversed and the polar layers in register, moving so that the threefold oxygens pass through the cations' plane, into the next tetrahedron along c, with Al in place of a cation paired with a vacancy of O, with a charge of +1, at (0, 0, 0) and (0.25, −0.25, 0.25) of the non-polar parent's cell, in a supercell of 192 sites, changing the crystal"], "lab_check": "No measured wall energy, barrier or binding energy was found for HfO₂ or ZrO₂, so these values are unchecked. Of the first twelve 180° walls calculated in Hf₀.₅Zr₀.₅O₂, the main method's lowest is the one that is locally Pbca, which is the one that has been imaged (PMC8814215). That is a weak test, since earlier calculations agree. A preprint's line scans find more La at two of HfO₂'s walls than in the domains (arXiv:2603.15041), and our mark, set beforehand, was that La paired with a vacancy binds by over 0.05 eV at more than half of the walls. It does so at four of the six that were calculated, one of them by only 0.07 eV, and the other two give no binding, since the vacancy hops. That too is weak, as it tests only a sign, and our rule for telling a hop was settled after those runs.", "doubts": ["Some of these results are doubtful; see the notes after them."], "frame": "The wall lies in the xy plane, with the domain A above it and B below, and a step moves it upwards, so that B grows. From the non-polar parent, A's cations are shifted against its anions towards +x, and B's towards −x, and at a 90° wall both towards +z as well. A row is a line of atoms along x.", "meanings": "The binding energy is how far the lowest of the wall's places lies below the defect deep in the domain that it prefers. It's about zero or negative for a defect that repels the wall. It's counted from the named site, and another may be far lower even in a domain. The highest climb is the largest rise from any place to a later one as the wall passes, where steps beyond those calculated are taken to have the clean barrier.", "binding_energy_eV": {"r²SCAN+rVV10": 1.037, "r²SCAN": 1.092, "PBEsol": 0.989, "LDA": 0.954, "HSE06": 1.139}, "energy_deep_in_B_less_that_deep_in_A_eV": {"r²SCAN+rVV10": 0.018, "r²SCAN": 0.015, "PBEsol": 0.018, "LDA": 0.022, "HSE06": 0.017}, "clean_wall's_barrier_eV": {"r²SCAN+rVV10": 0.097, "r²SCAN": 0.09, "PBEsol": 0.103, "LDA": 0.124, "HSE06": 0.097}, "highest_climb_to_pass_the_defect_upwards_and_downwards_eV": {"r²SCAN+rVV10": [1.152, 1.363], "r²SCAN": [1.197, 1.405], "PBEsol": [1.11, 1.296], "LDA": [1.1, 1.287], "HSE06": [1.253, 1.451]}, "agreement": "The methods agree on the sign of the defect's binding energy to the wall, and span 16% of the largest value. The methods agree on the sign of the highest climb to pass the defect, in the harder direction, less the clean wall's barrier, and span 14% of the largest value.", "as_the_wall_passes": {"states": ["defect deep in A", "wall 7.2 Å below the pair's middle", "top of band 1", "wall 4.6 Å below the pair's middle", "top of band 2", "wall 2.3 Å above the pair's middle", "top of band 3", "wall 4.6 Å above the pair's middle, in a changed form", "defect deep in B"], "energies_eV": {"r²SCAN+rVV10": [0.0, 0.018, 0.101, 0.037, 0.326, -1.037, -0.15, -0.499, 0.018], "r²SCAN": [0.0, 0.019, 0.091, 0.034, 0.313, -1.092, -0.212, -0.552, 0.015], "PBEsol": [0.0, 0.017, 0.099, 0.03, 0.307, -0.989, -0.177, -0.498, 0.018], "LDA": [0.0, 0.017, 0.118, 0.034, 0.333, -0.954, -0.113, -0.467, 0.022], "HSE06": [0.0, 0.021, 0.099, 0.038, 0.313, -1.139, -0.23, -0.601, 0.017]}}, "in_r²SCAN+rVV10": {"clean_wall_energy_mJ_per_m2": 268, "single_domain": {"lattice_Å": {"a": 5.231, "b": 5.018, "c": 5.043}, "change_of_polarisation_as_the_wall_passes_by_Berry_phases_µC_per_cm2": 136.1}, "deep_in_A": {"Al in place of Hf": {"distances_to_the_nearest_counter_ions_Å": [1.81, 1.85, 1.87, 1.91, 2.15, 2.56, 2.96, 3.37], "Bader_charge": 2.59}, "a vacancy of O": {"distances_of_the_nearest_counter_ions_from_the_empty_site_Å": [2.14, 2.21, 2.34, 3.27]}, "from_the_first_part_to_the_second_Å": [0.76, 0.91, 2.02], "furthest_move_of_a_host_atom": "O, by 0.75 Å"}, "deep_in_B": {"Al in place of Hf": {"distances_to_the_nearest_counter_ions_Å": [1.81, 1.85, 1.87, 1.91, 2.17, 2.55, 2.96, 3.38], "Bader_charge": 2.59}, "a vacancy of O": {"distances_of_the_nearest_counter_ions_from_the_empty_site_Å": [2.14, 2.21, 2.35, 3.27]}, "from_the_first_part_to_the_second_Å": [-0.77, 0.91, 2.02], "furthest_move_of_a_host_atom": "O, by 0.74 Å"}, "at_the_lowest_of_the_wall's_places": {"Al in place of Hf": {"distances_to_the_nearest_counter_ions_Å": [1.8, 1.83, 1.91, 1.92, 2.09, 2.72, 2.94, 3.34], "Bader_charge": 2.59}, "a vacancy of O": {"distances_of_the_nearest_counter_ions_from_the_empty_site_Å": [2.11, 2.31, 2.32, 3.05]}, "from_the_first_part_to_the_second_Å": [-0.39, 0.85, 2.11], "furthest_move_of_a_host_atom": "O, by 0.81 Å"}}, "from_the_last_filled_level_to_the_first_empty_one_on_the_k-mesh_deep_in_A_deep_in_B_and_at_the_lowest_place_eV": {"about": "The charged sheet bends the bands across this cell, which can narrow these by 1 eV or more, and in a squat cell its images can widen them. So they're neither the crystal's gap nor a lone defect's level.", "r²SCAN+rVV10": [3.44, 3.62, 4.3], "HSE06": [4.46, 4.62, 5.34], "with_the_walls_and_no_defect": {"r²SCAN+rVV10": 4.75, "HSE06": 5.88}}, "structure_in_r²SCAN+rVV10": {"about": "The atoms within 3.9 Å of the first-named part of the defect at the lowest of the wall's places, in Å from it.", "atoms": ["Al 0.000 0.000 0.000", "O -0.760 1.563 -0.471", "O 1.169 -0.987 -1.008", "O -1.019 -0.868 1.368", "O 1.421 0.907 0.926", "O -1.327 -1.044 -1.229", "O 1.453 -1.630 1.629", "O 1.748 1.623 -1.711", "Hf -0.059 -2.370 -2.289", "O -0.746 0.924 -3.127", "Hf 2.519 -2.379 -0.010", "Hf -0.067 2.621 -2.302", "O -0.816 -3.376 -0.502", "O -3.252 0.947 0.929", "Hf 2.513 0.024 2.490", "Hf -2.605 -2.422 -0.077", "Hf -2.493 -0.050 2.539", "Hf 2.438 2.596 -0.077", "Hf -0.025 -2.216 2.792", "Hf 2.473 -0.067 -2.643", "Hf -2.524 2.639 -0.010", "Hf -2.572 -0.050 -2.634"]}, "notes_on_the_results": {"doubts": ["In 1 of the 6 relaxed structures, which are marked below, a host atom lies over 1 Å from its place in the clean cell, so the defect has changed its form there. Any value that rests on them includes that change, which in so narrow a cell can take in a whole layer of oxygen. Such a layer can be half reversed, so the wall's stated distances are then only nominal, a lower form at one place may have been refused as another's, and one step's barrier isn't like for like with other defects'.", "From 3 of its places all or part of the flat wall leant or moved, as it relaxed or in the search for lower forms.", "At its lowest place the wall is partway through a step. Holding it there costs more for a larger area, so the binding depends on the defects' spacing."]}, "run_times": ["r²SCAN+rVV10 relaxation of the unit cell in our DFT code, with starts or steps proposed by the learned potential PET-MAD, and its Berry phases (12 atoms): 73 s on 8 vCPUs (AMD EPYC).", "r²SCAN+rVV10 relaxations and elastic bands of a clean wall in our DFT code, with starts or steps proposed by the learned potential PET-MAD (96 atoms): 1,931 s on 8 vCPUs (AMD EPYC).", "r²SCAN+rVV10 single points in our DFT code, with a search for lower electronic states (96 atoms): 954 s on 8 vCPUs (AMD EPYC).", "r²SCAN+rVV10 relaxations and elastic bands of the clean wall in the defect's cell, in our DFT code, with starts or steps proposed by the learned potential PET-MAD (192 atoms): 2,864 s on 32 vCPUs (AMD EPYC).", "r²SCAN+rVV10 relaxations of the defect with the wall at one place, in our DFT code, with starts or steps proposed by the learned potential PET-MAD, 8 runs (191 atoms): 517 to 1,009 s each on 16 vCPUs (AMD EPYC, Intel Xeon).", "r²SCAN+rVV10 relaxations in our DFT code, where the defect's forms at the wall's places differed, from each other's, 2 runs (191 atoms): 910 to 7,055 s each on 16 vCPUs (AMD EPYC, Intel Xeon).", "a search by the learned potential PET-MAD for forms of the defect with one anion moved far, and r²SCAN+rVV10 relaxations in our DFT code of any low ones, 8 runs (191 atoms): 264 to 1,454 s each on 16 vCPUs (AMD EPYC, Intel Xeon, Intel Xeon 6975P-C).", "r²SCAN+rVV10 elastic bands of one step of the wall, in our DFT code, with starts or steps proposed by the learned potential PET-MAD, 3 runs (191 atoms): 1,937 to 5,192 s each on 16 vCPUs (AMD EPYC).", "r²SCAN+rVV10 single points in our DFT code, with a search for lower electronic states, 2 runs (191 to 192 atoms): 1,357 to 2,494 s each on 16 vCPUs (AMD EPYC).", "r²SCAN relaxation of the unit cell in our DFT code, with starts or steps proposed by the learned potential PET-MAD, and its Berry phases (12 atoms): 61 s on 8 vCPUs (AMD EPYC).", "r²SCAN single points in our DFT code, with a search for lower electronic states, 2 runs (191 to 192 atoms): 1,471 to 2,500 s each on 16 vCPUs (AMD EPYC).", "PBEsol relaxation of the unit cell in our DFT code, with starts or steps proposed by the learned potential PET-MAD, and its Berry phases (12 atoms): 63 s on 8 vCPUs (AMD EPYC).", "PBEsol single points in our DFT code, with a search for lower electronic states, 2 runs (191 to 192 atoms): 311 to 756 s each on 16 vCPUs (AMD EPYC).", "LDA relaxation of the unit cell in our DFT code, with starts or steps proposed by the learned potential PET-MAD, and its Berry phases (12 atoms): 55 s on 8 vCPUs (AMD EPYC).", "LDA single points in our DFT code, with a search for lower electronic states, 2 runs (191 to 192 atoms): 309 to 595 s each on 16 vCPUs (AMD EPYC).", "HSE06 relaxation of the unit cell in our DFT code, with starts or steps proposed by the learned potential PET-MAD (12 atoms): 63 s on 8 vCPUs (AMD EPYC).", "HSE06 single points in our DFT code, with a search for lower electronic states, 2 runs (191 to 192 atoms): 183 to 239 s each on one H200."]}